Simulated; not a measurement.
{"formula": "SrAg3Ga3", "space_group": "P2_1/m", "property": "relaxed structure and formation energy", "method": {"name": "r²SCAN", "program": "dft", "known_error": "On alloys and other crystals with few anions or none in our tests, it missed measured formation enthalpies by 0.05 eV per atom and volumes by 1.5% on average. Its competing phases and elements may have used any of our builds. Put on one zero, their energies agreed within 0.13 meV per atom in nine of ten, but about one magnetic run in fifty ended in another state."}, "notes": ["A learned potential took the relaxation's first steps, and DFT finished it. No distortion of lower symmetry was looked for, except any that an order of spins or orbitals brings, so the crystal may be unstable against one.", "The hull is built from a list of measured and predicted phases of these elements, in the same method. Most of those were relaxed by a learned potential and then loosely by DFT, which in a few left the potential's cell as it was.", "In our tests the cohesive energies of 22 transition metals missed by 0.4 eV per atom on average, and a compound carries its elements' errors in proportion.", "The states at the Fermi level are averaged over about 0.1 eV.", "A label such as Ag1 counts that element's sites, in the structure's order.", "The formation energy is relative to fcc Sr (ferromagnetic in r²SCAN, unlike the real metal; the moments lower that metal by about 8 meV per Sr atom), fcc Ag and α-Ga.", "Our list of phases has no other structure of this formula, so none was compared."], "values": {"formation_energy_eV_per_atom": -0.215, "energy_above_hull_meV_per_atom": 91, "cohesive_energy_eV_per_atom": 2.92, "band_gap_eV": 0.0, "states_at_fermi_level_per_eV_per_atom": 0.37, "unenhanced_sommerfeld_coefficient_mJ_per_K2_per_mol_of_atoms": 0.87, "density_g_per_cm3": 7.05, "volume_Å3_per_atom": 20.87, "magnetic_order": "none", "dimensions_of_bonding": 3, "is_polar": false, "nearest_neighbours_Å": {"Ga–Ga": 2.53, "Ag–Ga": 2.56, "Sr–Ga": 3.34}, "neighbours": {"Sr": "9 Ga at 3.34 to 3.59 Å and 5 Ag (2 at 3.51, 2 at 3.53 and 1 at 3.72 Å)", "Ag1": "4 Ga (1 at 2.56, 1 at 2.65 and 2 at 2.68 Å), 4 Ag (2 at 2.93, 1 at 3.07 and 1 at 3.36 Å) and 3 Sr (2 at 3.53 and 1 at 3.72 Å)", "Ag2": "2 Ga at 2.73 and 2.90 Å and 8 Ag at 2.79 to 3.07 Å", "Ag3": "4 Ga (1 at 2.60, 1 at 2.62 and 2 at 2.71 Å), 3 Ag (2 at 2.79 and 1 at 2.93 Å) and 2 Sr at 3.51 Å [1 more Ag at 3.36 Å]", "Ga1": "5 Ag at 2.56 to 2.90 Å, 2 Ga at 2.88 Å and 3 Sr (1 at 3.38 and 2 at 3.40 Å)", "Ga2": "5 Ga (1 at 2.53, 2 at 2.80 and 2 at 2.99 Å), 2 Ag at 2.62 and 2.65 Å and 3 Sr (2 at 3.44 and 1 at 3.59 Å) [2 more Ag at 3.46 Å]", "Ga3": "3 Ga (1 at 2.53 and 2 at 2.80 Å), 3 Ag (2 at 2.68 and 1 at 2.73 Å) and 3 Sr (1 at 3.34 and 2 at 3.35 Å)"}, "lowest_mixture_of_other_formulas": [{"formula": "SrAgGa3", "space_group": "I-4m2", "share_of_atoms": 0.714, "formation_energy_eV_per_atom": -0.428, "structure_is_by_analogy": true}, {"formula": "Ag", "share_of_atoms": 0.286}], "energy_above_that_mixture_meV_per_atom": 91}, "structure": {"cell": {"a": 7.566, "b": 4.443, "c": 9.06, "beta": 106.36}, "sites": [["Sr", "2e", 0.1012, 0.25, 0.3292], ["Ag", "2e", 0.2759, 0.25, 0.7558], ["Ag", "2e", 0.4862, 0.25, 0.0987], ["Ag", "2e", 0.7367, 0.25, 0.9038], ["Ga", "2e", 0.0926, 0.25, 0.9537], ["Ga", "2e", 0.5392, 0.25, 0.6154], ["Ga", "2e", 0.691, 0.25, 0.4]], "relaxed_in": "r²SCAN", "before_relaxation": {"source": "a calculated one from the Alexandria database", "space_group": "P2_1/m", "cell": {"a": 7.588, "b": 4.517, "c": 9.214, "beta": 107.81}, "sites": [["Sr", "2e", 0.1016, 0.25, 0.3248], ["Ag", "2e", 0.2708, 0.25, 0.7491], ["Ag", "2e", 0.4902, 0.25, 0.0987], ["Ag", "2e", 0.737, 0.25, 0.9012], ["Ga", "2e", 0.1008, 0.25, 0.954], ["Ga", "2e", 0.5365, 0.25, 0.6112], ["Ga", "2e", 0.6986, 0.25, 0.4024]]}}, "notes_on_the_results": {"notes": ["No lower state came from starting with parallel spins."]}, "run_times": {"relaxation_and_ground_state": ["The learned potential PET-MAD, first guess at the structure, which DFT may not use (14 atoms): 12 s on 4 vCPUs (AMD EPYC).", "r²SCAN single point, 2 runs (14 atoms): 18 s (120 k-points, light settings) and 43 s (32 k-points, spin-polarised) on 4 vCPUs (Intel Xeon).", "r²SCAN single point, 3 runs (14 atoms): from 11 s (288 k-points) to 25 s (120 k-points, spin-polarised, light settings) on 16 vCPUs, summing to 56 s.", "r²SCAN relaxation (14 atoms, 140 k-points, 6 steps): 13 s on 16 vCPUs (AMD EPYC).", "r²SCAN single point with band energies (14 atoms, 144 k-points, bands at 226 k-points): 41 s on 16 vCPUs (Intel Xeon).", "Together these used 34 vCPU-minutes."]}}